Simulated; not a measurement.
{"formula": "NbRh3", "space_group": "Pm-3m", "property": "the elastic constants, and the bulk, shear and Young's moduli", "method": {"name": "small strains, starting from the crystal as relaxed in LDA", "program": "our DFT code", "run_in": "LDA", "as_run": ["Our DFT code strained the relaxed crystal, in LDA."], "in_general": "The cell is strained slightly along each independent direction, its atoms are relaxed, and the elastic constants are read from the stresses, in the ground state's own method and magnetic order. The moduli are Hill's means for a dense polycrystal at 0 K. They say how a perfect crystal gives at first, and nothing of when it yields or breaks. Our DFT code, VASP or ABINIT gives the forces and stresses, and our own scripts fit the constants to them. Outside our DFT code they also relax the atoms, and they correct VASP's stress for its cutoff."}, "notes": ["Our DFT code strained the relaxed crystal, in LDA."], "structure": {"cell": {"a": 3.82}, "sites": [["Nb", "1a", 0, 0, 0], ["Rh", "3c", 0, 0.5, 0.5]], "relaxed_in": "LDA", "starting_structure": "a measured one from the Crystallography Open Database"}, "values": {"bulk_modulus_in_GPa": 302, "shear_modulus_in_GPa": 173, "Young's_modulus_in_GPa": 436}, "notes_on_the_results": {"notes": ["Elastic constants in GPa (atoms relaxed under strains of about 2%): C₁₁ = 474, C₁₂ = 215, C₄₄ = 211.", "A polycrystal, by Hill's mean: bulk modulus 302 GPa, shear modulus 173 GPa, Young's modulus 436 GPa, Poisson's ratio 0.26."]}, "run_times": {"this_calculation": ["Our DFT code, LDA relaxation in a fixed cell for the elastic constants, 2 runs (4 atoms, 19×19×19 k-mesh, 1 step): 9 to 11 s each on 16 vCPUs (Intel Xeon)."]}}